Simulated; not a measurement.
{"formula": "Cr(SO4)2Cl", "space_group": "C2/m", "property": "electric field gradients and quadrupole couplings", "method": {"name": "r²SCAN+U+rVV10 (U = 1 eV on Cr)", "program": "dft", "known_error": "In our tests on 74 crystals, none a known magnet or with a U, 83 quadrupole couplings lay typically 10% from the measured ones, but small ones can be far off, and in four salts with nearly degenerate d orbitals Fe's Mössbauer splittings were mostly 1.6 to 3 times too large."}, "notes": ["The gradients are for atoms at rest. Vzz is the tensor's principal value of largest size. A coupling is the size of eQVzz/h, for the isotope's tabulated quadrupole moment Q (Stone, IAEA, INDC(NDS)-0833, 2021). A site's number counts its element's sites in the structure's order.", "The remaining notes are on the crystal's structure and ground state.", "r²SCAN+U+rVV10 can choose the wrong magnetic order, or give one to a crystal that really has none."], "caution": "Some of these results are doubtful; see the notes after them.", "structure": {"cell": {"a": 8.001, "b": 5.068, "c": 9.342, "beta": 121.91}, "sites": [["Cr", "2a", 0, 0, 0], ["S", "4i", 0.4729, 0, 0.1906], ["Cl", "2c", 0, 0, 0.5], ["O", "4i", 0.2657, 0, 0.0456], ["O", "4i", 0.4964, 0, 0.3536], ["O", "8j", 0.0725, 0.2646, 0.1708]], "relaxed_in": "r²SCAN+U+rVV10 (U = 1 eV on Cr)", "starting_structure": "a calculated one from the Alexandria database"}, "values": {"sites": {"Cr": {"Vzz_1e21_V_per_m2": -2.57, "asymmetry": 0.44, "isotope": "53Cr", "quadrupole_coupling_size_MHz": 9.31, "highest_NQR_line_MHz": 4.8}, "S": {"Vzz_1e21_V_per_m2": -4.18, "asymmetry": 0.15, "isotope": "33S", "quadrupole_coupling_size_MHz": 7.02, "highest_NQR_line_MHz": 3.52}, "Cl": {"Vzz_1e21_V_per_m2": 42.3, "asymmetry": 0.48, "Vzz_axis": "along b", "isotope": "35Cl", "quadrupole_coupling_size_MHz": 83.6, "highest_NQR_line_MHz": 43.4}, "O1": {"Vzz_1e21_V_per_m2": 14.5, "asymmetry": 0.2, "isotope": "17O", "quadrupole_coupling_size_MHz": 8.98, "highest_NQR_line_MHz": 2.67}, "O2": {"Vzz_1e21_V_per_m2": 11.0, "asymmetry": 0.45, "isotope": "17O", "quadrupole_coupling_size_MHz": 6.83, "highest_NQR_line_MHz": 1.97}, "O3": {"Vzz_1e21_V_per_m2": 13.7, "asymmetry": 0.05, "isotope": "17O", "quadrupole_coupling_size_MHz": 8.5, "highest_NQR_line_MHz": 2.55}}}, "ground_state": {"method": "r²SCAN+U+rVV10", "program": "dft", "energy_above_hull_meV_per_atom": 144, "magnetic_order": "ferrimagnetic", "kind_of_order_is_decided_in_this_method": false}, "notes_on_the_results": {"notes": ["By Löwdin's projections, Cl's p orbital along the axis of Vzz holds 1.11 electrons, and the two across it 1.88 each on average. These counts move charge from anions to cations, so they compare only between sites with like neighbours, and to about 0.03 electron. In our tests such counts followed large changes of a gradient, but not always those of about 10%.", "At Cr, S, O1, O2 and O3, a coarser mesh of k-points may change the gradient by up to a quarter, or by 0.04 × 10²¹ V/m² where it is small.", "The gradients are those of the magnetic state, whose order, uneven filling of the orbitals or slight distortion can give a site a gradient or an asymmetry that the structure's symmetry forbids. Where it makes a site's atoms differ, the largest is given. Vzz runs from −2.57 to −2.24 at Cr and from −4.18 to −4.04 at S. An NQR line leaves out the hyperfine field of that order, which would split it.", "The remaining notes are on the crystal's structure and ground state.", "The crystal's relaxation moved far from the starting structure.", "The magnetic order is undecided, since the lowest states are too close to rank with confidence.", "In its magnetic order, a distortion shifts atoms by up to 0.02 Å, which is averaged out in the structure that is given.", "The electrons with a U may settle in several states, and this is the lowest that a search found in this cell.", "The ground state's Fermi level lies about 0.3 eV below a gap of about 0.6 eV, with 4 holes between them for every 48 atoms.", "The crystal comes out as a metal with its U, which suits insulators: a U favours moments, and an order of charges or orbitals that would open a gap can be missed."]}, "run_times": {"this_property": ["r²SCAN+U+rVV10 single point with electric field gradients, 2 runs (48 atoms, spin-polarised): 8.0 min (192 k-points) and 8.0 min (100 k-points) on 16 vCPUs (Intel Xeon).", "r²SCAN+U+rVV10 single point (48 atoms, 144 k-points, spin-polarised): 7.2 min on 16 vCPUs (Intel Xeon).", "Together these used 6.2 vCPU-hours."]}}